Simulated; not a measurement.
{"formula": "LaIrF7", "space_group": "P2_1/c", "property": "electronic permittivity and Born charges", "method": {"name": "HSE06 perturbation theory, with the ions held, on the structure from r²SCAN, in its magnetic order", "program": "dft", "known_error": "In our tests of HSE06 on 15 magnetic insulators, beside four in which it gave no value or didn't finish, the electronic permittivity was typically 6% from the measured one, and no crystal's mean error was much over 10%, except in two compounds of Eu, whose values were 20 and 51% too high, but no tested crystal had a moment on a 4d or 5d metal."}, "notes": ["The indices and the reflectance, at normal incidence, hold well below the gap and above the vibrations, and the polarisability is by Clausius and Mossotti's relation. A single permittivity is a mean over directions, and the single index and the reflectance follow from the mean electronic permittivity. The principal indices are listed lowest first, and the birefringence is their spread.", "Tensors have x along a and y in the plane of a and b, and a Born tensor is that of the atom at its site's listed position, with a row for each direction of the field. An element's sites are numbered in the structure's order.", "The structure's stability wasn't tested in HSE06.", "The values leave out spin–orbit coupling.", "The remaining notes are on the crystal's structure and ground state.", "With spin–orbit coupling a gap in r²SCAN is usually too narrow, so it needn't be nearer the real one than the gap without.", "The magnetic orders were compared without spin–orbit coupling, which is strong on Ir, and can change which is lowest.", "r²SCAN can choose the wrong magnetic order, or give one to a crystal that really has none."], "caution": "Some of these results are doubtful; see the notes after them.", "structure": {"cell": {"a": 9.299, "b": 5.6, "c": 12.555, "beta": 118.55}, "sites": [["La", "4e", 0.1906, 0.2463, 0.2663], ["Ir", "4e", 0.2725, 0.7454, 0.0429], ["F", "4e", 0.0379, 0.7424, 0.9513], ["F", "4e", 0.0395, 0.6046, 0.7323], ["F", "4e", 0.2575, 0.5566, 0.1699], ["F", "4e", 0.2683, 0.0301, 0.1267], ["F", "4e", 0.2901, 0.5617, 0.4178], ["F", "4e", 0.2814, 0.0433, 0.4625], ["F", "4e", 0.4927, 0.2342, 0.3639]], "relaxed_in": "r²SCAN", "starting_structure": "a guess, made by putting other elements into another crystal's structure, and relaxing or resizing it with learned potentials"}, "values": {"electronic_permittivity": 2.44, "refractive_index": 1.56, "principal_refractive_indices": [1.557, 1.558, 1.571], "birefringence": 0.014, "reflectance_below_the_gap": 0.048, "electronic_polarisability_Å3_per_formula_unit": 11.1, "electronic_permittivity_tensor": [[2.45, 0, 0.02], [0, 2.42, 0], [0.02, 0, 2.45]], "born_charges_e": [{"site": "La", "mean": 4.43, "tensor": [[4.48, 0.26, 0.08], [-0.01, 4.39, 0.09], [-0.01, 0.05, 4.42]]}, {"site": "Ir", "mean": 3.73, "tensor": [[3.81, -0.25, 0.19], [-0.1, 3.69, 0.11], [0.26, 0.42, 3.67]]}, {"site": "F1", "mean": -1.06, "tensor": [[-1.43, 0.01, -0.89], [0.06, -0.45, -0.02], [-0.84, -0.05, -1.3]]}, {"site": "F2", "mean": -1.29, "tensor": [[-1.63, 0.7, -0.09], [0.78, -1.48, 0.07], [-0.06, 0.05, -0.77]]}, {"site": "F3", "mean": -1.19, "tensor": [[-0.96, -0.65, 0.61], [-0.66, -1.32, 0.8], [0.67, 0.84, -1.3]]}, {"site": "F4", "mean": -1.14, "tensor": [[-0.84, 0.6, 0.41], [0.63, -1.53, -0.86], [0.42, -0.83, -1.04]]}, {"site": "F5", "mean": -1.13, "tensor": [[-0.67, 0.39, 0.44], [0.35, -1.28, -0.9], [0.37, -0.88, -1.44]]}, {"site": "F6", "mean": -1.13, "tensor": [[-0.6, -0.41, 0.25], [-0.41, -1.55, 0.96], [0.23, 0.89, -1.23]]}, {"site": "F7", "mean": -1.22, "tensor": [[-2.16, -0.07, -1.0], [-0.05, -0.47, 0.01], [-1.04, 0.01, -1.03]]}]}, "ground_state": {"method": "r²SCAN", "program": "dft", "energy_above_hull_meV_per_atom": 0, "magnetic_order": "antiferromagnetic", "kind_of_order_is_decided_in_this_method": false}, "notes_on_the_results": {"notes": ["Where the gap without exact exchange is narrow or closed, as it is here, HSE06's electronic permittivity can be far off.", "The remaining notes are on the crystal's structure and ground state.", "The magnetic order is undecided, since the lowest states are too close to rank with confidence.", "The gap depends on the order: in r²SCAN and on the same k-points, another state, with a net moment of 0.5 μB per formula unit, has a gap that is 0.11 eV narrower.", "The ground state's band edges weren't searched for again with spin–orbit coupling, so its gap with that may be too wide.", "Without a U, the gap in r²SCAN of a compound with moments on an open d shell can be several times too narrow."]}, "run_times": {"this_property": ["HSE06 single point (36 atoms, 18 k-points, spin-polarised): 5.0 min on 16 vCPUs (Intel Xeon).", "HSE06 DFPT permittivity and Born charges with their ground state (36 atoms, 18 k-points, further k-points of its own for the field's response, spin-polarised): 37 min on 32 vCPUs (Intel Xeon).", "Together these used 21 vCPU-hours."]}}